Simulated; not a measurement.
{"formula": "RbNaRe2O8", "space_group": "C2/m", "property": "effective masses", "method": {"name": "r²SCAN without spin–orbit coupling or phonons, as the bare bands' conductivity masses, averaged over each edge's carriers at 300 K", "program": "The DFT code and BoltzTraP2 26.3.1"}, "notes": ["A carrier's mass is the harmonic mean over directions.", "The distance to the next band is the least at one k-point, among the states within 0.1 eV of the edge.", "Coordinates of k are in the reciprocal axes of the conventional cell.", "The remaining notes are on the crystal's structure and ground state.", "The gap in r²SCAN is typically 20 to 30% too narrow, by our tests."], "caution": "Some of these results are doubtful; see the notes after them.", "values": {"electron_mass_mₑ": 5.4, "electron_masses_by_direction_mₑ": {"along [10−1]": 4.4, "at 20° from [101]": 5.4, "along b": 6.9}, "electron_density_of_states_mass_mₑ": 12, "effective_density_of_conduction_states_at_300_K_per_cm3": 9.8e+20, "conduction_bottom_at": "zone-boundary point k = (0.5, 0.5, −0.5)", "distance_to_the_next_conduction_band_eV": 0.0, "hole_mass_mₑ": 5.0, "hole_masses_by_direction_mₑ": {"at 2° from [101]": 3.4, "along b": 6.3, "at 19° from [10−1]": 6.8}, "hole_density_of_states_mass_mₑ": 12, "effective_density_of_valence_states_at_300_K_per_cm3": 1.1e+21, "valence_top_at": "zone-boundary point k = (0.5, 0.5, 0)", "distance_to_the_next_valence_band_eV": 0.0}, "structure": {"cell": {"a": 10.426, "b": 5.892, "c": 7.324, "beta": 114.37}, "sites": [["Rb", "2a", 0, 0, 0], ["Na", "2d", 0, 0.5, 0.5], ["Re", "4i", 0.2199, 0, 0.6787], ["O", "4i", 0.1482, 0, 0.4199], ["O", "4i", 0.4014, 0, 0.7667], ["O", "8j", 0.1619, 0.2393, 0.7591]], "relaxed_in": "r²SCAN", "starting_structure": "a calculated one from the Alexandria database"}, "ground_state": {"method": "r²SCAN", "program": "dft", "energy_above_hull_meV_per_atom": 41, "magnetic_order": "none"}, "notes_on_the_results": {"on_the_method": {"known_error": "We have no test on bands as narrow as its electrons' and holes', whose masses depend strongly on the functional, and whose real carriers often hop as small polarons."}}, "run_times": {"this_property": ["r²SCAN single point with band energies (12 atoms, 48 k-points, bands at 72 k-points): 13 s on 4 vCPUs (AMD EPYC).", "r²SCAN single point with band energies, 4 runs (12 atoms, 48 k-points): from 9 s (bands at 149 k-points) to 13 s (bands at 320 k-points) on 16 vCPUs (Intel Xeon), summing to 43 s.", "BoltzTraP2, band interpolation and Boltzmann transport (12 atoms, 11 bands, 485 irreducible k-points): 10 s on 4 vCPUs (AMD EPYC).", "Together these used 13 vCPU-minutes."]}}